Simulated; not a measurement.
{"formula": "Cd[B(OH)4]2·2H2O", "space_group": "P2/c", "property": "spin–orbit splittings at the band edges", "method": {"name": "r²SCAN with spin–orbit coupling", "program": "dft", "known_error": "In our tests on 11 semiconductors with no atom heavier than tellurium, r²SCAN's split-off energies were typically 5% under the measured ones (in Carrier and Wei, arXiv:cond-mat/0403409), while its gaps are usually too narrow, and its spin splittings have had only one test against measurement (Sakano et al., arXiv:1205.3005)."}, "notes": ["The bands, and so the gap, were made self-consistent with spin–orbit coupling, with no atom moved.", "The crystal has an inversion, which with time reversal keeps every level twofold, so no band's spins are split.", "Coordinates of k are in the reciprocal axes of the conventional cell.", "The remaining notes are on the crystal's structure and ground state.", "The gap in r²SCAN+rVV10 is typically 20 to 30% too narrow, by our tests."], "structure": {"cell": {"a": 7.73, "b": 6.457, "c": 7.932, "beta": 106.07}, "sites": [["Cd", "2e", 0, 0.0291, 0.25], ["H", "4g", 0.0932, 0.3391, 0.0087], ["H", "4g", 0.2145, 0.4774, 0.2476], ["H", "4g", 0.3448, 0.1598, 0.8085], ["H", "4g", 0.344, 0.2244, 0.4103], ["H", "4g", 0.3775, 0.3295, 0.0811], ["H", "4g", 0.382, 0.0893, 0.1008], ["B", "4g", 0.1825, 0.2726, 0.573], ["O", "4g", 0.0109, 0.2261, 0.9551], ["O", "4g", 0.2157, 0.2532, 0.3994], ["O", "4g", 0.2342, 0.4821, 0.6359], ["O", "4g", 0.2777, 0.1095, 0.6924], ["O", "4g", 0.4293, 0.2041, 0.0443]], "relaxed_in": "r²SCAN+rVV10", "starting_structure": "a guess, made by putting other elements into another crystal's structure, and relaxing or resizing it with learned potentials"}, "values": {"r²SCAN_gap_without_the_coupling_eV": 5.23, "r²SCAN_gap_with_the_coupling_eV": 5.23, "valence_top_at": "near k = (0.17, 0.5, −0.33)", "conduction_bottom_at": "Γ", "valence_spin_splitting_meV": 0, "valence_spin_splitting_coefficient_α_eV_Å": 0, "conduction_spin_splitting_meV": 0, "conduction_spin_splitting_coefficient_α_eV_Å": 0}, "ground_state": {"method": "r²SCAN+rVV10", "program": "dft", "energy_above_hull_meV_per_atom": 0, "magnetic_order": "none"}, "notes_on_the_results": {"notes": ["Without the coupling, neither edge is a threefold level that lies clear of the other bands, so no split-off energy is given."]}, "run_times": {"this_property": ["r²SCAN single point (50 atoms, 24 k-points): 19 s on 4 vCPUs (Intel Xeon).", "r²SCAN single point (50 atoms, 96 k-points): 24 s on 16 vCPUs (Intel Xeon).", "r²SCAN single point with band energies, 3 runs (50 atoms, 24 k-points): from 6 s (bands at 10 k-points) to 39 s (bands at 84 k-points) on 16 vCPUs, summing to 56 s.", "r²SCAN+SOC single point with band energies (50 atoms, 24 k-points, with a search for the band edges over many further k-points): 16 s on 16 vCPUs (Intel Xeon).", "Together these used 27 vCPU-minutes."]}}